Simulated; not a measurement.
{"formula": "K5Ti2F12", "space_group": "P1", "property": "refractive index and optical absorption", "method": {"name": "r²SCAN+U by independent particles, moved to HSE06's gap, without excitons, local fields, phonons or spin–orbit coupling", "program": "dft", "known_error": "We have no test on magnets, and in our tests on 54 other crystals with direct gaps over 1.2 eV, it missed the refractive index measured below the gap by 3% on average."}, "notes": ["HSE06 can hold up moments and open a false gap in a compound that is really a metal, as many with one d electron or a mixed valence are.", "The onsets share the error of HSE06's gap. In our tests on 44 magnetic insulators of 3d metals, HSE06 missed the measured gap, mostly an edge of absorption, by 0.7 eV on average, and was usually too wide.", "Coordinates of k are in the reciprocal axes of the conventional cell.", "The remaining notes are on the crystal's structure and ground state.", "In our tests on five chlorides and bromides, the gap in r²SCAN with a U was up to 1.5 eV too narrow. We have tested no fluoride, whose gap may be several eV too narrow.", "r²SCAN+U can choose the wrong magnetic order, or give one to a crystal that really has none.", "A U can give moments to a compound with one d electron that really has none, as it does the metal SrVO₃, and VO₂, whose ions really pair."], "caution": "Some of these results are doubtful; see the notes after them.", "values": {"refractive_index_at_long_wavelengths": 1.44, "electronic_permittivity": 2.06, "refractive_index_at_589_nm": 1.43, "refractive_index_at_589_nm_by_polarisation": {"at 33° from b": 1.43, "at 49° from c": 1.43, "at 42° from a": 1.44}, "birefringence_at_long_wavelengths": 0.017, "birefringence_at_589_nm": 0.011, "abbe_number": null, "onset_of_direct_absorption_at_1_per_μm_eV": 1.28, "onset_above_band_gap_eV": 0.01, "onset_of_direct_absorption_at_10_per_μm_eV": 7.15, "direct_absorption_at_589_nm_per_μm": 0, "efficiency_of_an_ideal_solar_cell_0.5_μm_thick_by_direct_absorption_percent": 1.9}, "structure": {"cell": {"a": 5.948, "b": 6.892, "c": 8.619, "alpha": 93.61, "beta": 89.11, "gamma": 106.21}, "sites": [["K", "1a", 0, 0, 0], ["K", "1a", 0.0916, 0.2014, 0.4505], ["K", "1a", 0.2488, 0.5769, 0.1615], ["K", "1a", 0.5457, 0.1891, 0.7278], ["K", "1a", 0.7165, 0.7059, 0.439], ["Ti", "1a", 0.1819, 0.6513, 0.6935], ["Ti", "1a", 0.5529, 0.1123, 0.2286], ["F", "1a", 0.1078, 0.6732, 0.9032], ["F", "1a", 0.1088, 0.8989, 0.667], ["F", "1a", 0.2163, 0.9482, 0.2542], ["F", "1a", 0.237, 0.6184, 0.4797], ["F", "1a", 0.2425, 0.4014, 0.7234], ["F", "1a", 0.4662, 0.1543, 0.0191], ["F", "1a", 0.4765, 0.3648, 0.3032], ["F", "1a", 0.4956, 0.79, 0.7238], ["F", "1a", 0.6406, 0.8581, 0.1738], ["F", "1a", 0.6356, 0.0716, 0.4437], ["F", "1a", 0.8691, 0.5051, 0.6472], ["F", "1a", 0.8902, 0.267, 0.1975]], "relaxed_in": "r²SCAN+U (U = 1.4 eV on Ti)", "starting_structure": "a calculated one from the Alexandria database"}, "ground_state": {"method": "r²SCAN+U", "program": "dft", "energy_above_hull_meV_per_atom": 38, "magnetic_order": "ferromagnetic", "kind_of_order_is_decided_in_this_method": false}, "notes_on_the_results": {"notes": ["Every transition is moved up by 1.07 eV, which makes the least direct gap 1.28 eV, as in HSE06. That is also its band gap, to within 0.02 eV.", "The transition across r²SCAN+U's least direct gap, at the zone-boundary point k = (0, 0.5, −0.5), is forbidden or nearly so: its Kane energy 2|p|²/m is under 0.01 eV. No transition at that point up to 3.0 eV higher has a mean Kane energy of 1 eV.", "Some polarisation reaches 1 per μm at 1.28 eV, and each has done so by 6.35 eV. But they don't all reach it at once until 6.87 eV.", "Up to 8 eV, the mean ε₂, smoothed by 0.1 eV, has a peak of 2.8 at 7.4 eV.", "The mean index rises by 0.0115 from 656 to 486 nm, for an Abbe number of 37.6, which doesn't count, since the crystal absorbs at or near those wavelengths.", "Sunlight (AM1.5G) offers 36.7 mA/cm² above the band gap of 1.27 eV, of which a film 500 nm thick on a mirror, with no reflection at its front, absorbs 2.3. With only the radiative loss of a perfect absorber with that gap, a film's efficiency would be 1.9%. That is as uncertain as the absorption near the edge.", "The shift exceeds the gap that it corrects, so the strength of the absorption near the edge is uncertain. Where that absorption is strong, the index is uncertain too, even at long wavelengths. In a magnet one shift for all transitions is crude, and those within an ion's own shell, which colour many such crystals, are missing.", "The remaining notes are on the crystal's structure and ground state.", "The magnetic order is undecided, since the lowest states are too close to rank with confidence."]}, "run_times": {"this_property": ["HSE06 single point with band energies (19 atoms, 24 k-points, bands at 4 k-points, spin-polarised): 89 s on 16 vCPUs (Intel Xeon).", "r²SCAN+U single point with independent-particle optics (19 atoms, 144 k-points, 36-point k-mesh for the optics, 155 bands, k·p interpolation between the k-points, spin-polarised): 2.2 min on 16 vCPUs (Intel Xeon).", "r²SCAN+U single point with independent-particle optics (19 atoms, 144 k-points, 1 k-point for the optics, 33 empty bands, spin-polarised): 2.2 min on 16 vCPUs (AMD EPYC).", "Together these used 95 vCPU-minutes."]}}